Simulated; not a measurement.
{"property": "hyperfine couplings of a paramagnetic defect, as ESR and ENDOR would see them", "host": "β-Ga₂O₃", "formula": "Ga2O3", "defect": "N on a site of O next to an interstitial H", "symbol": "N_O–H_i", "charge": 1, "spin_S": "1/2", "lies_on": "site 3 of O's 3 kinds (3 Ga at a mean 1.87 Å in the crystal)", "method": "Every coupling is calculated by DFT, and not measured, in the plane-wave PAW program VASP 6.6.1 (a patched build), with the tensors as in Szász, Hornos, Marsman and Gali (Phys. Rev. B 88, 075202). Each is under its method's name: the screened hybrid HSE06; DD-PBE0, an unscreened hybrid with a share of 1/ε∞ = 0.265 of exact exchange (with ε∞ from r²SCAN in our DFT code); the meta-GGA r²SCAN; or the GGA PBEsol. With less exact exchange a trapped carrier tends to spread further. The cell has 170 sites, on r²SCAN's lattice from our DFT code, with the Γ point alone, a cutoff of 405 eV and the PAW files Ga_d_GW, H, N and O. The starting structure and the spin came from an earlier search over sites, shapes and spins, in r²SCAN and HSE06 in our DFT code. HSE06 relaxed it at that spin, aiming at forces under 0.05 eV/Å. Each method was then made self-consistent at that one structure and spin, from HSE06's orbitals. The contact term includes VASP's perturbative term for the core's polarisation at N and O, which VASP finds with a GGA's potential in every method. It leaves out the frozen core's polarisation at Ga. The calculation is scalar-relativistic, with no spin–orbit coupling, and so has no g shift and no orbital term. It has no vibrations either. Nuclear spins, moments and abundances are from EasySpin's table, after Stone (IAEA INDC(NDS)-0658 and 0650).", "lab_check": "For nuclei other than transition-metal guests' own, the method passed its check against 73 measured couplings of 45 centres: HSE06's median error in a coupling's size was 7%, with 65 within 30%. DD-PBE0's was 7%, r²SCAN's 10% and PBEsol's 19%. HSE06's median error in 16 measured quadrupole couplings' sizes was 8%, and 58 of 71 centres had the point group of their source's model. Signs weren't checked, and many of the measured values were read from abstracts or from others' tables. Another 8 measured centres have no finished calculation.", "known_error": "In tests in HSE06 on a few centres, the largest coupling of the atom with the most spin changed by up to 7% in a cell twice as large (5 centres, in SiC, AlN, Si₃N₄ and HfO₂), by up to 3% with a higher cutoff and finer grids (9 centres), and by under 1% when relaxed further (10). In the first two of those tests, weaker couplings changed by up to 11% and 6%. All of those were at the Γ point. For five more centres in smaller cells of InGaZnO₄, In₂O₃ and ZnO, three of them at a mean-value point, the higher cutoff and finer grids changed none by over 4%. In narrower gaps the spin reaches further, and the errors are larger: for Se⁺ in Si, in PBEsol, 512 sites on a mesh changed the nearest Si's coupling by about 20%, and a weaker one by over a factor of two. Each PAW file was tested on a few small radicals or free ions, against all-electron X2C in PySCF in the same functional, with the coupling's operator by our own code. Each isotope below has VASP's error in a for the worst test with s-like spin, and for the worst with pure p or d spin, whose a comes from polarisation alone, where there was such a test. Those errors are percentages of the all-electron HSE06 value, and a positive one lies on the side away from zero. With p or d spin, much of r²SCAN's and PBEsol's difference from HSE06 in a is this error in the core's treatment, so b and the atoms' spins compare the functionals more fairly. The field gradients weren't tested in that way. Quadrupole couplings of B, Zn, Ga, Ge and In may be somewhat off. Searching 61 defects again, with three times the random moves, found a lower state at 7 of their 183 stable charges (4%).", "definitions": "Couplings are for H = S·A·I, with the state's whole spin S, and include the sign of the isotope's magnetic moment. The isotropic part a is the contact term. The axial part b is half of the dipolar principal value of largest size, so an axial tensor has a + 2b along its axis and a − b across it. At g = 2, 28.0 MHz splits a line by 1 mT. Vzz is the electric field gradient's principal value of largest size, and η is |Vxx − Vyy|/|Vzz|. In the methods other than HSE06, b and Vzz are from the principal values whose axes lie nearest to HSE06's. An atom's spin is the net spin, in electrons, of all the space that is nearer to it than to any other atom, so a vacancy's is shared among its neighbours. The parts by angular momentum are those within its PAW sphere, which misses much of a diffuse orbital and can take in some of a neighbour's. Places are in Å from the defect's middle. They and the axes are in the Cartesian frame of the primitive cell below. A small v is a vacancy.", "notes": ["In the search this charge was never the lowest, at any Fermi level in the gap, so it would be seen only out of equilibrium, as after light or irradiation."], "structure_in_HSE06": {"in_words": "One N lies on a 3-fold site of O, with 3 Ga at 1.87 to 1.96 Å. One H lies between the sites, with 1 O at 1.05 Å. Those two atoms are 3.29 Å apart.", "atoms_as_element_x_y_z_spin": ["N 0.14 1.53 -0.58 0.89", "H -0.14 -1.53 0.58 0.00", "O 0.03 -1.54 -0.45 0.00", "O -0.39 -1.51 1.99 0.00", "Ga -0.96 0.06 -0.93 0.00", "Ga -0.87 3.09 -0.89 0.00", "Ga 2.08 1.53 -0.28 0.00", "Ga -0.94 -3.12 -0.94 0.00", "Ga 2.18 -1.52 -0.28 0.00", "Ga 0.58 -3.06 2.45 0.00", "Ga 0.59 0.03 2.44 0.00", "O -2.20 -3.03 0.41 0.00", "O 1.89 -3.02 1.12 0.00", "O -2.22 -0.01 0.42 0.00", "Ga -2.42 -1.51 1.83 0.00", "O 1.91 -0.03 1.13 0.00", "O -0.41 1.53 2.04 0.05"]}, "spin_on_all_atoms_by_element": {"HSE06": {"Ga": -0.01, "H": 0.0, "N": 0.89, "O": 0.13}, "DD-PBE0": {"Ga": -0.01, "H": 0.0, "N": 0.89, "O": 0.12}, "r²SCAN": {"Ga": -0.02, "H": 0.0, "N": 0.87, "O": 0.15}, "PBEsol": {"Ga": -0.01, "H": 0.0, "N": 0.8, "O": 0.21}}, "isotopes": {"¹⁴N": {"I": "1", "γ/2π_MHz/T": 3.078, "Q_barn": 0.02044, "natural_abundance_percent": 99.632, "tests_on_radicals": {"with s-like spin": {"all_electron_a_in_HSE06_MHz": 127, "VASP's_error_percent": {"HSE06": 2, "r²SCAN": 13, "PBEsol": 5}}, "with pure p spin": {"all_electron_a_in_HSE06_MHz": 26.2, "VASP's_error_percent": {"HSE06": 6, "r²SCAN": 67, "PBEsol": 22}}, "VASP's_error_in_b_in_HSE06_percent": 3}}, "¹H": {"I": "1/2", "γ/2π_MHz/T": 42.577, "natural_abundance_percent": 99.9885, "tests_on_radicals": {"with s-like spin": {"all_electron_a_in_HSE06_MHz": 1440, "VASP's_error_percent": {"HSE06": 0, "r²SCAN": 1, "PBEsol": 0}}}}, "⁶⁹Ga": {"I": "3/2", "γ/2π_MHz/T": 10.248, "Q_barn": 0.171, "natural_abundance_percent": 60.108, "tests_on_radicals": {"with s-like spin": {"all_electron_a_in_HSE06_MHz": 1783, "VASP's_error_percent": {"HSE06": -1, "r²SCAN": -3, "PBEsol": 0}}, "with pure p spin": {"all_electron_a_in_HSE06_MHz": -310, "VASP's_error_percent": {"HSE06": 22, "r²SCAN": 31, "PBEsol": 5}}, "VASP's_error_in_b_in_HSE06_percent": -2}}, "¹⁷O": {"I": "5/2", "γ/2π_MHz/T": -5.774, "Q_barn": -0.0256, "natural_abundance_percent": 0.038, "tests_on_radicals": {"with s-like spin": {"all_electron_a_in_HSE06_MHz": -275, "VASP's_error_percent": {"HSE06": 3, "r²SCAN": 15, "PBEsol": 6}}, "with pure p spin": {"all_electron_a_in_HSE06_MHz": -58.8, "VASP's_error_percent": {"HSE06": 5, "r²SCAN": 69, "PBEsol": 19}}, "VASP's_error_in_b_in_HSE06_percent": 2}}}, "about_the_shells": "No symmetry was imposed on the runs. The approximate point group has those of the crystal's operations that keep the nearby atoms within 0.07 Å (0.2 Å in a flexible network, if its bonds match), and the main spins and their couplings within 15%, in HSE06 or on a mesh if one was run. Spins and tensors are averaged over it, since the supercell and its k-point often have less symmetry than the defect. Where they split like nuclei by more than that, the group found is too low. A shell is the nuclei of one element that lie about as far from the defect's middle and whose principal values match within about 5% of the largest, by symmetry or by chance. Its values are their mean, and its place, neighbours and axis are those of one of them. Only the defect's own atoms, those with the most spin and the most strongly coupled are given, and none that lies nearly as close to the defect's image in the next cell. The values are for one frozen structure, whose spin can be gathered on fewer atoms than ESR finds. A real centre that hops or tunnels between like distortions shows their average, and one on another of the host's sites may differ.", "approximate_point_group": "C1", "shells": [{"nucleus": "¹⁴N", "count": 1, "role": "the defect's own and the one with the most spin in HSE06", "place_Å": "0.14 1.53 -0.58", "neighbours": "3 Ga at 1.87 to 1.96 Å", "spin_on_each_atom": {"HSE06": 0.885, "DD-PBE0": 0.889, "r²SCAN": 0.868, "PBEsol": 0.796}, "spin_in_its_sphere_in_HSE06": {"s": 0.023, "p": 0.575}, "isotropic_a_MHz": {"HSE06": 33.9, "DD-PBE0": 34.3, "r²SCAN": 61.8, "PBEsol": 25.4}, "core's_part_of_a_in_HSE06_MHz": -42.0, "axial_b_MHz": {"HSE06": 41.4, "DD-PBE0": 41.5, "r²SCAN": 41.1, "PBEsol": 37.2}, "principal_values_in_HSE06_MHz": [117, -7.52, -7.47], "axis_of_b_in_HSE06": "-0.24 0.00 0.97", "quadrupole_coupling_eQVzz/h_MHz": {"HSE06": 4.16, "DD-PBE0": 4.2, "r²SCAN": 3.96, "PBEsol": 3.42}, "η_in_HSE06": 0.12}, {"nucleus": "¹H", "count": 1, "role": "the defect's own", "place_Å": "-0.14 -1.53 0.58", "from_the_nearest_atom_with_the_most_spin_Å": 3.29, "neighbours": "1 O at 1.05 Å", "spin_on_each_atom": {"HSE06": 0.0, "DD-PBE0": 0.0, "r²SCAN": 0.0, "PBEsol": 0.0}, "isotropic_a_MHz": {"HSE06": 0.05, "DD-PBE0": 0.05, "r²SCAN": 0.03, "PBEsol": 0.02}, "axial_b_MHz": {"HSE06": 1.95, "DD-PBE0": 1.96, "r²SCAN": 1.91, "PBEsol": 1.8}, "principal_values_in_HSE06_MHz": [3.96, -1.91, -1.9], "axis_of_b_in_HSE06": "0.07 0.95 -0.30"}, {"nucleus": "⁶⁹Ga", "count": 1, "place_Å": "-0.96 0.06 -0.93", "from_the_nearest_atom_with_the_most_spin_Å": 1.87, "neighbours": "3 O at 1.80 to 1.94 Å and 1 N at 1.87 Å", "spin_on_each_atom": {"HSE06": -0.001, "DD-PBE0": -0.001, "r²SCAN": -0.003, "PBEsol": 0.001}, "spin_in_its_sphere_in_HSE06": {"s": -0.008, "p": -0.01, "d": 0.01}, "isotropic_a_MHz": {"HSE06": -139, "DD-PBE0": -140, "r²SCAN": -146, "PBEsol": -127}, "axial_b_MHz": {"HSE06": 3.02, "DD-PBE0": 3.05, "r²SCAN": 3.24, "PBEsol": 2.87}, "principal_values_in_HSE06_MHz": [-143, -141, -133], "axis_of_b_in_HSE06": "-0.32 -0.12 0.94", "quadrupole_coupling_eQVzz/h_MHz": {"HSE06": 43.3, "DD-PBE0": 43.4, "r²SCAN": 42.0, "PBEsol": 41.8}, "η_in_HSE06": 0.28}, {"nucleus": "⁶⁹Ga", "count": 1, "place_Å": "-0.87 3.09 -0.89", "from_the_nearest_atom_with_the_most_spin_Å": 1.89, "neighbours": "3 O at 1.83 to 1.87 Å and 1 N at 1.89 Å", "spin_on_each_atom": {"HSE06": -0.001, "DD-PBE0": -0.001, "r²SCAN": -0.003, "PBEsol": 0.0}, "spin_in_its_sphere_in_HSE06": {"s": -0.007, "p": -0.01, "d": 0.009}, "isotropic_a_MHz": {"HSE06": -120, "DD-PBE0": -121, "r²SCAN": -127, "PBEsol": -110}, "axial_b_MHz": {"HSE06": 2.81, "DD-PBE0": 2.84, "r²SCAN": 3.02, "PBEsol": 2.64}, "principal_values_in_HSE06_MHz": [-124, -122, -115], "axis_of_b_in_HSE06": "-0.32 0.09 0.94", "quadrupole_coupling_eQVzz/h_MHz": {"HSE06": 15.3, "DD-PBE0": 15.3, "r²SCAN": 15.1, "PBEsol": 15.4}, "η_in_HSE06": 0.38}, {"nucleus": "⁶⁹Ga", "count": 1, "place_Å": "2.08 1.53 -0.28", "from_the_nearest_atom_with_the_most_spin_Å": 1.96, "neighbours": "5 O at 1.95 to 2.11 Å and 1 N at 1.96 Å", "spin_on_each_atom": {"HSE06": -0.004, "DD-PBE0": -0.004, "r²SCAN": -0.006, "PBEsol": -0.003}, "spin_in_its_sphere_in_HSE06": {"s": -0.006, "p": -0.008, "d": 0.003}, "isotropic_a_MHz": {"HSE06": -106, "DD-PBE0": -107, "r²SCAN": -111, "PBEsol": -98.0}, "axial_b_MHz": {"HSE06": 1.94, "DD-PBE0": 1.97, "r²SCAN": 1.99, "PBEsol": 1.67}, "principal_values_in_HSE06_MHz": [-109, -107, -102], "axis_of_b_in_HSE06": "0.21 0.00 0.98", "quadrupole_coupling_eQVzz/h_MHz": {"HSE06": -21.5, "DD-PBE0": -21.6, "r²SCAN": -21.5, "PBEsol": -21.6}, "η_in_HSE06": 0.9}, {"nucleus": "¹⁷O", "count": 1, "place_Å": "-0.41 1.53 2.04", "from_the_nearest_atom_with_the_most_spin_Å": 2.68, "neighbours": "3 Ga at 1.84 to 1.96 Å", "spin_on_each_atom": {"HSE06": 0.051, "DD-PBE0": 0.05, "r²SCAN": 0.061, "PBEsol": 0.083}, "spin_in_its_sphere_in_HSE06": {"s": 0.003, "p": 0.044}, "isotropic_a_MHz": {"HSE06": -20.6, "DD-PBE0": -20.7, "r²SCAN": -23.5, "PBEsol": -18.3}, "core's_part_of_a_in_HSE06_MHz": 7.37, "axial_b_MHz": {"HSE06": -9.08, "DD-PBE0": -8.9, "r²SCAN": -10.6, "PBEsol": -13.6}, "principal_values_in_HSE06_MHz": [-38.7, -11.5, -11.4], "axis_of_b_in_HSE06": "-0.22 0.01 0.98", "quadrupole_coupling_eQVzz/h_MHz": {"HSE06": 5.69, "DD-PBE0": 5.7, "r²SCAN": 5.39, "PBEsol": 5.04}, "η_in_HSE06": 0.09}, {"nucleus": "¹⁷O", "count": 1, "place_Å": "0.93 1.53 -3.43", "from_the_nearest_atom_with_the_most_spin_Å": 2.95, "neighbours": "3 Ga at 1.84 to 1.94 Å", "spin_on_each_atom": {"HSE06": 0.024, "DD-PBE0": 0.023, "r²SCAN": 0.028, "PBEsol": 0.038}, "spin_in_its_sphere_in_HSE06": {"s": 0.001, "p": 0.02}, "isotropic_a_MHz": {"HSE06": -4.68, "DD-PBE0": -4.78, "r²SCAN": -5.82, "PBEsol": -2.98}, "core's_part_of_a_in_HSE06_MHz": 3.4, "axial_b_MHz": {"HSE06": -4.29, "DD-PBE0": -4.22, "r²SCAN": -5.19, "PBEsol": -6.39}, "principal_values_in_HSE06_MHz": [-13.3, -0.39, -0.38], "axis_of_b_in_HSE06": "-0.25 0.00 0.97", "quadrupole_coupling_eQVzz/h_MHz": {"HSE06": 6.27, "DD-PBE0": 6.26, "r²SCAN": 6.05, "PBEsol": 5.97}, "η_in_HSE06": 0.06}, {"nucleus": "⁶⁹Ga", "count": 1, "place_Å": "0.59 0.03 2.44", "from_the_nearest_atom_with_the_most_spin_Å": 3.4, "neighbours": "4 O at 1.81 to 1.88 Å", "spin_on_each_atom": {"HSE06": -0.001, "DD-PBE0": -0.001, "r²SCAN": -0.001, "PBEsol": -0.001}, "spin_in_its_sphere_in_HSE06": {"p": -0.001}, "isotropic_a_MHz": {"HSE06": -6.59, "DD-PBE0": -6.44, "r²SCAN": -8.28, "PBEsol": -9.66}, "axial_b_MHz": {"HSE06": 0.38, "DD-PBE0": 0.38, "r²SCAN": 0.42, "PBEsol": 0.46}, "principal_values_in_HSE06_MHz": [-6.99, -6.97, -5.83], "axis_of_b_in_HSE06": "-0.06 -0.36 0.93", "quadrupole_coupling_eQVzz/h_MHz": {"HSE06": -24.0, "DD-PBE0": -24.0, "r²SCAN": -23.3, "PBEsol": -23.1}, "η_in_HSE06": 0.85}], "agreement_between_methods": {"about": "Each is against HSE06. The overlap is 1 − Σ|s − s′|/Σ(|s| + |s′|) over all atoms, and is 1 where their spins are the same. The counts and the mean are over the shells above that have a principal value of 5 MHz or more in HSE06, and the mean is of the changes' sizes, in the principal value whose axis lies nearest to that of HSE06's largest. DD-PBE0 has nearly HSE06's share of exact exchange in this host, so their agreement is little test.", "DD-PBE0": {"overlap_of_the_atoms'_spins": 1.0, "shells_with_the_same_sign_of_a": "7 of 7", "same_strongest_shell": true, "mean_change_in_the_largest_principal_value_percent": 1}, "r²SCAN": {"overlap_of_the_atoms'_spins": 0.98, "shells_with_the_same_sign_of_a": "7 of 7", "same_strongest_shell": true, "mean_change_in_the_largest_principal_value_percent": 14}, "PBEsol": {"overlap_of_the_atoms'_spins": 0.91, "shells_with_the_same_sign_of_a": "7 of 7", "same_strongest_shell": true, "mean_change_in_the_largest_principal_value_percent": 17}}, "host_crystal": {"space_group": "C2/m", "primitive_cell_Å": ["0.0000 3.0398 0.0000", "-1.3888 0.0000 5.6410", "6.1283 -1.5199 0.0022"], "supercell_matrix": [[-2, -2, -1], [-4, 1, 0], [1, -1, -2]], "nearest_image_Å": 12.6}, "run_times": ["a rough start in PBEsol or PBEsol+U, an HSE06 relaxation, and the couplings in HSE06 and then in the three other methods, in VASP (171 atoms): 6,038 s on 32 vCPUs (AMD EPYC)."]}